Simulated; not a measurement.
{"formula": "Mg2Rh4AlGe", "space_group": "P4/mmm", "property": "phonon-limited electrical resistivity", "method": {"name": "Harmonic phonons and their coupling to the electrons by linear response in r²SCAN, without spin–orbit coupling, and then the Boltzmann equation, whose result our own script scales to the converged plasma energy", "program": "dft", "known_error": "In our tests it gave 0.35 to 1.6 times the measured resistivities of 37 compounds, and typically 0.85 times."}, "notes": ["The mesh of phonons stands for a supercell 12 Å wide. The electrons' smearing of 0.4 eV, with which the phonons were calculated, can hide a weak charge-density wave. For the sums over the Fermi surface, the phonons and their coupling were interpolated onto a much denser mesh.", "The resistivity that is given without an axis is the inverse of the conductivity's mean over directions, the mean free path is a mean too, and the plasma energy a root mean square.", "In our tests on 20 superconductors, λ in r²SCAN was typically 1.5 times the value inferred from experiment."], "structure": {"cell": {"a": 4.271, "c": 6.044}, "sites": [["Mg", "1a", 0, 0, 0], ["Mg", "1d", 0.5, 0.5, 0.5], ["Rh", "4i", 0, 0.5, 0.2478], ["Al", "1b", 0, 0, 0.5], ["Ge", "1c", 0.5, 0.5, 0]], "relaxed_in": "r²SCAN", "starting_structure": "a guess, made by putting other elements into another crystal's structure, and relaxing or resizing it with learned potentials"}, "values": {"resistivity_300K_microohm_cm": 3.8, "resistivity_by_axis_300K_microohm_cm": {"a": 3.6, "c": 4.0}, "resistivity_rise_300K_percent_per_K": 0.38, "resistivity_77K_microohm_cm": 0.49, "resistivity_of_8nm_wire_along_best_of_three_axes_300K_microohm_cm": 27, "current_weighted_mean_free_path_300K_nm": 58, "drude_lifetime_300K_fs": 60, "electronic_thermal_conductivity_by_wiedemann_franz_300K_W_per_m_K": 190, "plasma_energy_eV": 4.7, "plasma_energy_by_axis_eV": {"a": 4.8, "c": 4.5}, "root_mean_square_fermi_speed_1e6_m_per_s": 0.79, "states_of_both_spins_at_fermi_level_per_eV_per_atom": 0.19, "electron_phonon_coupling_lambda": 0.06, "transport_electron_phonon_coupling": 0.08, "phonon_energy_below_which_half_of_the_transport_coupling_lies_meV": 20, "phonon_energy_below_which_half_of_the_resistivity_at_77K_lies_meV": 19}, "ground_state": {"method": "r²SCAN", "program": "dft", "energy_above_hull_meV_per_atom": 0, "magnetic_order": "none"}, "notes_on_the_results": {"notes": ["In μΩ cm, the resistivity is 1207 times the transport coupling, λ_tr, over the square of the plasma energy in eV, times 0.93 for how fully 300 K excites the phonons, and times 0.96 for the rest: the current favours the states that scatter least, and the bands change within kT of the Fermi level. The rise with temperature and the value at 77 K are by Ziman's formula, which at 77 K lay 10 to 80% above the full Boltzmann equation in our tests.", "The wire is a square one along a, the best of three directions at right angles, whose walls scatter every electron diffusely. Wires in other directions may differ: in our two tests on cubic metals, they gave up to 7% more in NiAl, and about twice as much in ReO₃.", "The mean free path isn't scaled to the converged plasma energy, and its convergence with the mesh for the Fermi surface wasn't checked. With an eighth of the points on the mesh for the Fermi surface, the resistivity comes out 2% higher, and the wire's differs by under 1%. The full mesh's density of states is within 3% of the converged one. The phonons' own mesh wasn't refined. At q = (0.5, 0, 0), q = (0.5, 0, 0.5), q = (0.5, 0.5, 0) and q = (0.5, 0.5, 0.5) in the reciprocal axes of the cell that is given, where a distortion would double the primitive cell, the phonons are merely interpolated, so an instability there could be missed."]}, "run_times": {"this_property": ["r²SCAN single point, 2 runs (8 atoms): 6 s (96 k-points) and 12 s (768 k-points) on 4 vCPUs (Intel Xeon).", "r²SCAN relaxation (8 atoms, 360 k-points, 3 steps): 12 s on 4 vCPUs (Intel Xeon).", "r²SCAN DFPT electron–phonon coupling with its ground state, Boltzmann resistivity and Eliashberg equations (8 atoms, 486 k-points, 18-point q-mesh, 9,216-point fine k- and q-mesh): 6.7 min on 60 vCPUs (Intel Xeon).", "Together these used 6.7 vCPU-hours."]}}